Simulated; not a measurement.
{"formula": "C14H14CdN6O3S2", "space_group": "C2/c", "property": "electric field gradients and quadrupole couplings", "method": {"name": "r²SCAN+rVV10", "program": "dft", "known_error": "In our tests on 74 crystals, 83 quadrupole couplings of various elements lay typically 10% from the measured ones, and within 25% four times in five, though small ones can be far off."}, "notes": ["The gradients are for atoms at rest. Vzz is the tensor's principal value of largest size. A coupling is the size of eQVzz/h, for the isotope's tabulated quadrupole moment Q (Stone, IAEA, INDC(NDS)-0833, 2021). A site's number counts its element's sites in the structure's order.", "Our tests had no ²H, and no ¹⁴N in a molecule. Where water or a CH₃, NH₃ or NH₄ group turns, a measured coupling is an average, and can be far smaller.", "The remaining notes are on the crystal's structure and ground state.", "The gap in r²SCAN+rVV10 is typically 20 to 30% too narrow, by our tests."], "caution": "Some of these results are doubtful; see the notes after them.", "structure": {"cell": {"a": 23.991, "b": 9.787, "c": 7.382, "beta": 94.31}, "sites": [["Cd", "4c", 0.25, 0.25, 0], ["C", "8f", 0.0548, 0.1322, 0.3857], ["C", "8f", 0.0738, 0.3736, 0.3104], ["C", "8f", 0.0898, 0.2371, 0.3022], ["C", "8f", 0.1064, 0.4725, 0.236], ["C", "8f", 0.1382, 0.2061, 0.2181], ["C", "8f", 0.154, 0.4327, 0.1554], ["C", "8f", 0.2156, 0.0742, 0.6163], ["O", "4e", 0, 0.6496, 0.25], ["O", "8f", 0.0142, 0.1692, 0.4693], ["N", "8f", 0.0673, 0, 0.3702], ["N", "8f", 0.1696, 0.3015, 0.1461], ["N", "8f", 0.2398, 0.0204, 0.0642], ["H", "8f", 0.0062, 0.2901, 0.6488], ["H", "8f", 0.0363, 0.4018, 0.3745], ["H", "8f", 0.0409, 0.0679, 0.9252], ["H", "8f", 0.094, 0.4213, 0.74], ["H", "8f", 0.0985, 0.0351, 0.7982], ["H", "8f", 0.1534, 0.1023, 0.2086], ["H", "8f", 0.181, 0.4939, 0.5956], ["S", "8f", 0.1809, 0.204, 0.6897]], "relaxed_in": "r²SCAN+rVV10", "starting_structure": "a measured one from the Crystallography Open Database"}, "values": {"sites": {"Cd": {"Vzz_1e21_V_per_m2": 8.12, "asymmetry": 0.65}, "C1": {"Vzz_1e21_V_per_m2": 3.63, "asymmetry": 0.33}, "C2": {"Vzz_1e21_V_per_m2": 4.29, "asymmetry": 0.1}, "C3": {"Vzz_1e21_V_per_m2": 2.22, "asymmetry": 0.58}, "C4": {"Vzz_1e21_V_per_m2": 3.27, "asymmetry": 0.07}, "C5": {"Vzz_1e21_V_per_m2": 3.05, "asymmetry": 0.72}, "C6": {"Vzz_1e21_V_per_m2": 3.55, "asymmetry": 0.81}, "C7": {"Vzz_1e21_V_per_m2": -3.23, "asymmetry": 0.06}, "O1": {"Vzz_1e21_V_per_m2": -13.7, "asymmetry": 0.87, "isotope": "17O", "quadrupole_coupling_size_MHz": 8.51, "highest_NQR_line_MHz": 2.3}, "O2": {"Vzz_1e21_V_per_m2": -14.0, "asymmetry": 0.51, "isotope": "17O", "quadrupole_coupling_size_MHz": 8.66, "highest_NQR_line_MHz": 2.48}, "N1": {"Vzz_1e21_V_per_m2": -6.42, "asymmetry": 0.31, "Vzz_axis": "at 89° to the line to its nearest atom, an H", "isotope": "14N", "quadrupole_coupling_size_MHz": 3.17, "highest_NQR_line_MHz": 2.62}, "N2": {"Vzz_1e21_V_per_m2": -6.99, "asymmetry": 0.18, "Vzz_axis": "at 58° to its shortest bond (to C)", "isotope": "14N", "quadrupole_coupling_size_MHz": 3.46, "highest_NQR_line_MHz": 2.74}, "N3": {"Vzz_1e21_V_per_m2": -3.64, "asymmetry": 0.23, "Vzz_axis": "towards a neighbouring C", "isotope": "14N", "quadrupole_coupling_size_MHz": 1.8, "highest_NQR_line_MHz": 1.45}, "H1": {"Vzz_1e21_V_per_m2": 3.79, "asymmetry": 0.12, "isotope": "2H", "quadrupole_coupling_size_MHz": 0.262, "highest_NQR_line_MHz": 0.205}, "H2": {"Vzz_1e21_V_per_m2": 2.84, "asymmetry": 0.01, "isotope": "2H", "quadrupole_coupling_size_MHz": 0.196, "highest_NQR_line_MHz": 0.147}, "H3": {"Vzz_1e21_V_per_m2": 3.02, "asymmetry": 0.18, "isotope": "2H", "quadrupole_coupling_size_MHz": 0.208, "highest_NQR_line_MHz": 0.165}, "H4": {"Vzz_1e21_V_per_m2": 2.84, "asymmetry": 0.03, "isotope": "2H", "quadrupole_coupling_size_MHz": 0.196, "highest_NQR_line_MHz": 0.149}, "H5": {"Vzz_1e21_V_per_m2": 3.61, "asymmetry": 0.17, "isotope": "2H", "quadrupole_coupling_size_MHz": 0.249, "highest_NQR_line_MHz": 0.198}, "H6": {"Vzz_1e21_V_per_m2": 2.8, "asymmetry": 0.1, "isotope": "2H", "quadrupole_coupling_size_MHz": 0.194, "highest_NQR_line_MHz": 0.15}, "H7": {"Vzz_1e21_V_per_m2": 2.71, "asymmetry": 0.07, "isotope": "2H", "quadrupole_coupling_size_MHz": 0.187, "highest_NQR_line_MHz": 0.144}, "S": {"Vzz_1e21_V_per_m2": 21.2, "asymmetry": 0.19, "isotope": "33S", "quadrupole_coupling_size_MHz": 35.5, "highest_NQR_line_MHz": 17.9}}}, "ground_state": {"method": "r²SCAN+rVV10", "program": "dft", "energy_above_hull_meV_per_atom": 192, "magnetic_order": "none"}, "notes_on_the_results": {"notes": ["By Löwdin's projections, N1's p orbital along the axis of Vzz holds 1.63 electrons, and the two across it 1.30 each on average; N2's p orbital along the axis of Vzz holds 1.59 electrons, and the two across it 1.19 each on average; N3's p orbital along the axis of Vzz holds 1.46 electrons, and the two across it 1.25 each on average. These counts move charge from anions to cations, so they compare only between sites with like neighbours, and to about 0.03 electron. In our tests such counts followed large changes of a gradient, but not always those of about 10%.", "Where the asymmetry is near 1, Vzz's sign and axis say little.", "The remaining notes are on the crystal's structure and ground state.", "Its volume ends 5% smaller than in the measured structure from which it began. The calculation leaves out thermal and zero-point expansion."]}, "run_times": {"this_property": ["r²SCAN+rVV10 single point with electric field gradients (80 atoms, 48 k-points): 31 s on 16 vCPUs (AMD EPYC).", "r²SCAN+rVV10 single point (80 atoms, 48 k-points): 31 s on 16 vCPUs (AMD EPYC).", "Together these used 17 vCPU-minutes."]}}